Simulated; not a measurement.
{"formula": "UPdSb2", "space_group": "P4/nmm", "property": "relaxed structure and formation energy", "method": {"name": "r²SCAN", "program": "dft", "known_error": "On compounds of Pa to Cm in our tests, with or without rVV10, it missed over 50 measured formation enthalpies by 0.07 to 0.08 eV per atom and 147 volumes by 2.2% on average."}, "notes": ["A learned potential took the relaxation's first steps, and DFT finished it. No distortion of lower symmetry was looked for, except any that an order of spins or orbitals brings, so the crystal may be unstable against one.", "The hull is built from a list of measured and predicted phases of these elements, in the same method. Most of those were relaxed by a learned potential and then loosely by DFT, which in a few left the potential's cell as it was.", "In our tests the cohesive energies of 22 transition metals missed by 0.4 eV per atom on average, and a compound carries its elements' errors in proportion.", "In our tests the cohesive energies of Th to Cm missed by up to 1 eV per atom.", "The states at the Fermi level are averaged over about 0.1 eV.", "A label such as Sb1 counts that element's sites, in the structure's order.", "Our list of phases has no other structure of this formula, so none was compared.", "A partly filled 5f shell has several states in r²SCAN, and a calculation can end in one that is up to 0.1 eV per atom above the lowest, with another gap and another ranking of the magnetic orders. In our tests, r²SCAN's volumes for metals with moments on uranium ran from 4% too small to 7% too large.", "The moments on uranium are the spins alone, without the orbital moment, which opposes the spin and is usually as large or larger. The real moments on uranium, and their order, may be quite different, and in many such metals they vanish.", "Uranium has no stable isotope, so this crystal is radioactive.", "DFT can miss strong correlation in the 5f bands of uranium, so the real states at the Fermi level may be quite different.", "r²SCAN can give a metal moments that are too large, or that the real one lacks, and can choose the wrong order."], "caution": "Some of these results are doubtful; see the notes after them.", "values": {"formation_energy_eV_per_atom": -0.645, "energy_above_hull_meV_per_atom": 0, "cohesive_energy_eV_per_atom": 4.31, "band_gap_eV": 0.0, "states_at_fermi_level_per_eV_per_atom": 0.57, "unenhanced_sommerfeld_coefficient_mJ_per_K2_per_mol_of_atoms": 1.34, "density_g_per_cm3": 10.29, "volume_Å3_per_atom": 23.72, "magnetic_order": "antiferromagnetic", "kind_of_order_is_decided_in_this_method": true, "net_moment_μB_per_formula_unit": 0.0, "formation_energy_with_spin_orbit_eV_per_atom": -0.646, "band_gap_with_spin_orbit_eV": 0.0, "states_at_fermi_level_with_spin_orbit_per_eV_per_atom": 0.41, "dimensions_of_bonding": 3, "is_polar": false, "nearest_neighbours_Å": {"Pd–Sb": 2.74, "Sb–Sb": 3.11, "U–Sb": 3.21}, "neighbours": {"U": "8 Sb (4 at 3.21 and 4 at 3.31 Å) and 4 Pd at 3.28 Å [distorted cuboctahedron]", "Pd": "4 Sb at 2.74 Å, 4 Pd at 3.11 Å and 4 U at 3.28 Å", "Sb1": "4 Sb at 3.11 Å and 4 U at 3.31 Å", "Sb2": "4 Pd at 2.74 Å and 4 U at 3.21 Å"}, "lowest_mixture_of_other_formulas": [{"formula": "U2PdSb4", "space_group": "P-4m2", "share_of_atoms": 0.583, "formation_energy_eV_per_atom": -0.635, "structure_is_from": "the Materials Project"}, {"formula": "UPdSb", "space_group": "P6_3mc", "share_of_atoms": 0.25, "formation_energy_eV_per_atom": -0.769, "structure_is_from": "our own calculations"}, {"formula": "PdSb", "space_group": "P6_3/mmc", "share_of_atoms": 0.167, "formation_energy_eV_per_atom": -0.429, "structure_is_from": "the Materials Project"}], "energy_above_that_mixture_meV_per_atom": -11}, "structure": {"origin_choice": 2, "cell": {"a": 4.398, "c": 9.807}, "sites": [["U", "2c", 0.25, 0.25, 0.2477], ["Pd", "2a", 0.75, 0.25, 0], ["Sb", "2b", 0.75, 0.25, 0.5], ["Sb", "2c", 0.25, 0.25, 0.834]], "relaxed_in": "r²SCAN", "before_relaxation": {"source": "a calculated one from the Materials Project", "space_group": "P4/nmm", "origin_choice": 2, "cell": {"a": 4.437, "c": 9.612}, "sites": [["U", "2c", 0.25, 0.25, 0.2444], ["Pd", "2a", 0.75, 0.25, 0], ["Sb", "2b", 0.75, 0.25, 0.5], ["Sb", "2c", 0.25, 0.25, 0.833]]}}, "measured": ["The measured magnetic order is antiferromagnetic (quoted by Torikachvili et al., arXiv:1105.4277, 2011).", "A real order can be non-collinear, or repeat over a longer distance than any of the few arrangements that are calculated."], "notes_on_the_results": {"notes": ["The values with spin–orbit coupling rest on a further run, with no atom moved and the spins started along c. All the others leave it out. With Pa to Cm we haven't tested the coupling's effect on the formation energy, which can differ much between functionals. The coupling's change in the states at the Fermi level is so large that it may come from a sharp peak in the density of states, and is then unreliable.", "The formation energy is relative to α-U, fcc Pd (ferromagnetic in r²SCAN, unlike the real metal; the moments lower it by about 10 meV per atom) and rhombohedral Sb.", "By an estimate, a mixture with U₃Pd₃Sb₄ (from the Materials Project, space group I-43d), which is not calculated here, lies about 9 meV per atom below the lowest calculated mixture of competing phases. The estimate rests on stored DFT results in the DFT code's r²SCAN.", "The relaxed crystal is itself among the listed phases, one from the Materials Project, and the Materials Project or the COD lists a sample in its space group.", "A distortion to a lower symmetry strains the crystal by up to 1.1% and shifts atoms by up to 0.05 Å, which is averaged out in the structure that is given."]}, "run_times": {"relaxation_and_ground_state": ["r²SCAN single point, 5 runs (8 atoms): from 24 s (64 k-points, spin-polarised) to 1.9 min (486 k-points, spin-polarised) on 4 vCPUs (AMD EPYC), summing to 5.3 min.", "r²SCAN single point, 10 runs (spin-polarised): from 34 s to 8.4 min (both of those: 16 atoms, 128 k-points, light settings) on 16 vCPUs (AMD EPYC), summing to 33 min.", "r²SCAN relaxation, 8 runs (spin-polarised): from 73 s (8 atoms, 486 k-points, 5 steps) to 22 min (16 atoms, 100 k-points, 8 steps) on 16 vCPUs (AMD EPYC), summing to 72 min.", "r²SCAN relaxation, with its SCF unconverged (16 atoms, 100 k-points, spin-polarised): 3.8 min on 16 vCPUs (AMD EPYC).", "r²SCAN single point with band energies (8 atoms, 486 k-points, bands at 342 k-points, spin-polarised): 3.6 min on 16 vCPUs (AMD EPYC).", "r²SCAN single point with density of states (8 atoms, 120 k-points, 960-point k-mesh for the density of states, spin-polarised): 1.9 min on 16 vCPUs (AMD EPYC).", "r²SCAN+SOC single point with density of states (8 atoms, 120 k-points, 960-point k-mesh for the density of states): 22 min on 16 vCPUs (AMD EPYC).", "Together these used 37 vCPU-hours."]}}